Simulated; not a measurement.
{"formula": "Sr3Ga2Ge2", "space_group": "C2/m", "property": "orbital make-up of the electronic states", "method": {"name": "r²SCAN, with Löwdin's projections of the states", "program": "our DFT code", "known_error": "In our tests on 61 crystals, our DFT code and VASP agreed within 0.05 eV on a centre and 1 point on a share nine times in ten, but another choice of orbitals often changes a share by 10 to 60% of itself, and typically moves a centre by 0.1 eV, or by 0.3 for an early metal's d and 0.7 for a metal's p."}, "notes": ["Our DFT code projects the states on free atoms' orbitals, made orthogonal by Löwdin's method, and our own script averages over energy, so counts and shares are approximate.", "A shell's centre is the mean energy of the middle 80% of its filled states, over all its element's atoms, and its marks are the means around their 10% and 90% points. Its count includes its share of the bonds, so a formally empty shell has one too.", "Energies are from the Fermi level, and states are counted down to −17 eV. A shell may have gaps between its marks, so its centre is a mean and needn't be a level. Weight in a distant band can pull a mark far out, and the centre too.", "Densities of states are of both spins, and are converged to about 5%, except beside narrow peaks and in dips. Those at the Fermi level are averaged over about 0.1 eV, so beside a steep edge they take in its tail.", "The rest of the states lies in shells that aren't named, such as most elements' outer s, or in no orbital, as between the atoms. Most metals' empty p shells aren't projected on, so their neighbours' counts and shares take in part of that weight.", "The empty d shell of Sr is projected on for the shares, and not for the counts.", "The d shell of Sr is wide enough to take in part of the neighbours' states, so its weight at the Fermi level can be too high."], "caution": "The crystal's structure or ground state is in some doubt; see the notes after the results.", "structure": {"cell": {"a": 11.64, "b": 4.543, "c": 8.184, "beta": 116.08}, "sites": [["Sr", "2a", 0, 0, 0], ["Sr", "4i", 0.1799, 0, 0.6307], ["Ga", "4i", 0.3079, 0, 0.0661], ["Ge", "4i", 0.4801, 0, 0.6551]], "relaxed_in": "r²SCAN", "starting_structure": "a calculated one from the Alexandria database"}, "values": {"filled_shells": {"Ga 4s": {"electrons_per_atom": 1.2, "centre_eV": -6.58, "lower_mark_eV": -9.1, "upper_mark_eV": -3.3}, "Ga 4p": {"electrons_per_atom": 2.6, "centre_eV": -2.41, "lower_mark_eV": -7.2, "upper_mark_eV": -0.5}, "Ge 4s": {"electrons_per_atom": 1.6, "centre_eV": -8.08, "lower_mark_eV": -9.5, "upper_mark_eV": -4.4}, "Ge 4p": {"electrons_per_atom": 3.5, "centre_eV": -1.87, "lower_mark_eV": -4.6, "upper_mark_eV": -0.6}}, "states_at_the_fermi_level_per_eV_per_atom": 0.37, "mean_states_per_eV_per_atom_in_ranges_from_the_fermi_level": {"−1.5 to 0 eV": 0.55, "−0.3 to 0 eV": 0.33, "0 to 0.3 eV": 0.42, "0 to 1.5 eV": 0.44}, "shares_at_the_fermi_level_percent": {"Sr 4d": 39, "Ga 4p": 26, "Ge 4p": 26, "Ga 4s": 2, "Ge 4s": 2, "the rest": 5}, "states_at_the_fermi_level_per_eV_per_atom_of_its_element": {"Sr 4d": 0.34, "Ga 4s": 0.032, "Ga 4p": 0.34, "Ge 4s": 0.022, "Ge 4p": 0.34}}, "ground_state": {"method": "r²SCAN", "program": "our DFT code", "energy_above_hull_meV_per_atom": 75, "magnetic_order": "none"}, "notes_on_the_results": {"notes": ["Within 1.5 eV of the Fermi level the density of states, per eV and atom and averaged over about 0.1 eV, is highest (0.78) at −1.20 eV. It stays above half of that from −2.98 to −0.48 eV, which reaches beyond those 1.5 eV. Within 1.5 eV of the Fermi level it is lowest (0.30) at −0.35 eV.", "The remaining notes are on the crystal's structure and ground state.", "The crystal lies 75 meV per atom above another structure of this formula, one built by analogy with a form of Sr₃Al₂Ge₂, in space group Immm."]}, "run_times": {"this_property": ["Our DFT code, r²SCAN single point with density of states, 2 runs (7 atoms, 9×9×9 k-mesh, 17×17×17 k-mesh for the density of states): 49 to 70 s each on 16 vCPUs (AMD EPYC).", "Of these, the runs added for the analysis of the shells (methods run: r²SCAN) used 19 vCPU-minutes.", "Of these, the runs added for the analysis of the Fermi level (methods run: r²SCAN) used 13 vCPU-minutes.", "A calculation may also rest on runs that weren't added for it."]}}